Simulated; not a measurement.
{"kind": "the pinning of a ferroelectric domain wall by a point defect", "material": "HfO₂", "phase": "the polar orthorhombic phase (Pca2₁), with its long axis a, its polar and spacer layers of oxygen stacked along b, and its polar axis c. Its non-polar parent is taken as the cubic fluorite", "condition": "on its own relaxed lattice", "wall": "180° wall on (010), with the tetragonal pattern kept and the polar layers in register", "domains": "B is A under the operation (−a,b,−c) about a cation's site of the cubic fluorite. The tetragonal pattern is the oxygen columns' alternating shift along a.", "route": "As the wall moves, each oxygen stays within its own tetrahedron of cations.", "defect": "Y in place of Hf paired with a vacancy of O, with a charge of +1", "site": "at (0, 0, 0) and (0.25, −0.25, −0.25) of the non-polar parent's cell. The oxygen's site has 3 cation neighbours in A and 3 in B", "method": "Plane-wave PAW DFT at 0 K, with no applied field and no zero-point energy, in our DFT code, whose builds are named with the runs below. The main method is r²SCAN+rVV10, on whose forces the structures were relaxed. The periodic cell has 216 sites and two walls, and is 45 Å long. Its vectors are held at the clean cell's, midway through a step. The defect repeats every 7.3 Å along the wall, one to 53 Å², and every energy is for that area. A uniform background balances its charge, with no correction. Its images make a charged sheet, whose field can attract a wall that is more polarisable than a domain. One wall was put at 4 places, 5.0 Å apart. At each, the defect began on its own site, wherever the switching had carried that, and its diffusion wasn't searched. Deep in a domain the defect lies 13.2 Å or more from either wall. Each time DFT relaxed it, the learned potential PET-MAD then relaxed 11 shaken copies, and DFT tried the lowest other forms that it found, and those from the wall's other places, if any. PET-MAD also relaxed up to 22 starts each time with one nearby oxygen moved by about 1 Å. DFT tried up to three low forms from those, and any like forms from the other places, short of a hop, which lowered none of the structures. Switching carries one part of the defect along, and a wall that leaves it behind wasn't calculated. A wall's stated distance leaves out any slide or lean of under a fifth of a step. At its lowest place, the host's moves and any empty site count from a clean cell whose wall lies only about there, which can shift them by 0.1 Å or more. A climbing elastic band joins each place to the next. It began on the clean wall's path, and on another too where PET-MAD found a lower one from other orders of the moving rows. The values in r²SCAN, PBEsol, LDA and HSE06 are single points on the main method's structures, stretched to each one's own lattice, which tend to agree better than separate relaxations would. At this wall the LDA can favour the form halfway through a step, where it usually has no point. So its barriers, which count from a band's ends, can lie far under its highest climbs, as they did by 21 to 69% in three alloys that are rich in Zr. Our DFT code's energies are on a shifted 2×2×1 k-mesh, at a cutoff of 540 eV (510 in HSE06). Its search for lower electronic states was on for each of those points, which were closed shells, without spin.", "numerical_checks": "For 55 cases in AlN, GaN and ZnO, a cell of 1.5 or 2 times the area, with longer columns, changed 54 bindings by 0.012 eV on average (7% of their mean size, and 0.15 eV at most, though some under 0.04 eV rose by half or more), and one by 0.22 eV, or 46% (GaN's N vacancy with a charge of +3, which took another form in the wider cell). But the barrier through the defect, less the clean wall's, fell in 46 of the 47 that have one, on average by about 100% of its mean size, and in nine enough to change its sign. For three defects in PbTiO₃, at 2.25 times the area, those two changes were 27% and 87%. For six at HfO₂'s Pbca wall, at twice the area, they were 7% and 104%, and for a charged vacancy the second changed sign. At another of HfO₂'s (010) walls three bindings fell by 8 to 38%, most for a charged vacancy that had held the wall partway through a step. So barriers, and such bindings, hold only for the cell that is named. Other walls of fluorites, and the niobates, hadn't been compared so. In 16 cases VASP's bindings on the same structures differed by 4% on average. Three times as many shaken copies changed none of 15 defects in AlN, HfO₂ and PbTiO₃ by over 1 meV, but shakes can miss a lower form altogether. Only fluorites can have had such starts, and the method says if they did. ", "lab_check": "No measured wall energy, barrier or binding energy was found for HfO₂ or ZrO₂, so these values are unchecked. Of the first twelve 180° walls calculated in Hf₀.₅Zr₀.₅O₂, the main method's lowest is the one that is locally Pbca, which is the one that has been imaged (PMC8814215). That is a weak test, since earlier calculations agree. A preprint's line scans find more La at two of HfO₂'s walls than in the domains (arXiv:2603.15041), and our mark, set beforehand, was that La paired with a vacancy binds by over 0.05 eV at more than half of the walls. It does so at four of the six that were calculated, one of them by only 0.07 eV, and the other two give no binding, since the vacancy hops. That too is weak, as it tests only a sign, and our rule for telling a hop was settled after those runs.", "doubts": ["Some of these results are doubtful; see the notes after them."], "frame": "The wall lies in the xy plane, with the domain A above it and B below, and a step moves it upwards, so that B grows. From the non-polar parent, A's cations are shifted against its anions towards +x, and B's towards −x, and at a 90° wall both towards +z as well. A row is a line of atoms along x.", "energy_deep_in_B_less_that_deep_in_A_eV": {"r²SCAN+rVV10": -0.111, "r²SCAN": -0.108, "PBEsol": -0.099, "LDA": -0.1, "HSE06": -0.073}, "clean_wall's_barrier_eV": {"r²SCAN+rVV10": 0.264, "r²SCAN": 0.282, "PBEsol": 0.234, "LDA": 0.191, "HSE06": 0.254}, "as_the_wall_passes": {"states": ["defect deep in A", "wall 8.2 Å below the pair's middle", "top of band 1", "wall 1.9 Å below the pair's middle, after a hop", "top of band 2", "wall 6.9 Å above the pair's middle", "defect deep in B"], "energies_eV": {"r²SCAN+rVV10": [0.0, -0.023, 0.123, -1.866, -0.009, -0.12, -0.111], "r²SCAN": [0.0, -0.017, 0.126, -1.716, 0.006, -0.112, -0.108], "PBEsol": [0.0, -0.016, 0.135, -1.705, 0.009, -0.103, -0.099], "LDA": [0.0, -0.023, 0.131, -1.909, -0.02, -0.109, -0.1], "HSE06": [0.0, -0.02, 0.116, -1.681, 0.011, -0.079, -0.073]}}, "in_r²SCAN+rVV10": {"clean_wall_energy_mJ_per_m2": 420, "single_domain": {"lattice_Å": {"a": 5.231, "b": 5.018, "c": 5.043}, "change_of_polarisation_as_the_wall_passes_by_Berry_phases_µC_per_cm2": 108.0}, "deep_in_A": {"Y in place of Hf": {"distances_to_the_nearest_counter_ions_Å": [2.17, 2.2, 2.21, 2.25, 2.27, 2.27, 2.72, 3.53], "Bader_charge": 2.24}, "a vacancy of O": {"distances_of_the_nearest_counter_ions_from_the_empty_site_Å": [2.15, 2.26, 2.4, 3.26]}, "from_the_first_part_to_the_second_Å": [-1.83, 0.58, -0.96], "furthest_move_of_a_host_atom": "O, by 0.50 Å"}, "deep_in_B": {"Y in place of Hf": {"distances_to_the_nearest_counter_ions_Å": [2.17, 2.2, 2.25, 2.26, 2.27, 2.28, 2.92, 3.45], "Bader_charge": 2.22}, "a vacancy of O": {"distances_of_the_nearest_counter_ions_from_the_empty_site_Å": [2.1, 2.3, 2.34, 3.26]}, "from_the_first_part_to_the_second_Å": [-0.78, 0.85, -1.75], "furthest_move_of_a_host_atom": "O, by 0.37 Å"}, "at_the_lowest_of_the_wall's_places": {"note": "The defect has left its named site here."}}, "from_the_last_filled_level_to_the_first_empty_one_on_the_k-mesh_deep_in_A_deep_in_B_and_at_the_lowest_place_eV": {"about": "The charged sheet bends the bands across this cell, which can narrow these by 1 eV or more, and in a squat cell its images can widen them. So they're neither the crystal's gap nor a lone defect's level.", "r²SCAN+rVV10": [3.41, 3.08, 4.05], "HSE06": [4.44, 4.1, 5.12], "with_the_walls_and_no_defect": {"r²SCAN+rVV10": 4.94, "HSE06": 6.09}}, "structure_in_r²SCAN+rVV10": {"about": "The atoms within 3.9 Å of the first-named part of the defect at the lowest of the wall's places, in Å from it. It has hopped there, and a vacancy's centre is still its old site.", "atoms": ["Y 0.000 0.000 0.000", "O -1.365 -1.263 1.215", "O 1.302 1.206 1.411", "O 1.186 -1.571 1.271", "O -1.312 1.376 1.399", "O 1.709 -1.167 -1.170", "O 1.246 1.558 -1.319", "O -1.411 1.378 -1.359", "O -1.393 -1.581 -1.293", "Hf 2.455 -0.220 2.463", "Hf 2.380 0.093 -2.566", "Hf 2.564 2.460 0.128", "Hf -0.117 -2.502 2.552", "Hf -2.571 -0.188 2.499", "Hf -2.639 2.467 0.142", "O 0.673 -0.723 3.486", "Hf -0.039 2.686 2.449", "Hf -0.011 2.476 -2.676", "Hf 2.405 -2.764 0.142", "Hf -2.700 -0.002 -2.526", "Hf -2.479 -2.771 0.128", "Hf -0.157 -2.713 -2.558"]}, "notes_on_the_results": {"doubts": ["In 1 of the 7 states, which are marked below, an atom has entered the vacancy's cage of counter-ions or gone over halfway to its site, or lies over 1.8 Å off the clean wall's path. Their energies include that hop, so no binding, barrier or difference between the domains is given that would rest on them.", "At 1 of its places the flat wall was no minimum, and all or part of it moved with no barrier."]}, "run_times": ["r²SCAN+rVV10 relaxation of the unit cell in our DFT code, with starts or steps proposed by the learned potential PET-MAD, and its Berry phases (12 atoms): 73 s on 8 vCPUs (AMD EPYC).", "r²SCAN+rVV10 relaxations and elastic bands of a clean wall in our DFT code, with starts or steps proposed by the learned potential PET-MAD (108 atoms): 2,751 s on 8 vCPUs (AMD EPYC).", "r²SCAN+rVV10 single points in our DFT code, with a search for lower electronic states (108 atoms): 905 s on 8 vCPUs (AMD EPYC).", "r²SCAN+rVV10 relaxations and elastic bands of the clean wall in the defect's cell, in our DFT code, with starts or steps proposed by the learned potential PET-MAD (216 atoms): 2,625 s on 32 vCPUs (AMD EPYC).", "r²SCAN+rVV10 relaxations of the defect with the wall at one place, in our DFT code, with starts or steps proposed by the learned potential PET-MAD, 6 runs (215 atoms): 458 to 872 s each on 16 vCPUs (AMD EPYC).", "r²SCAN+rVV10 relaxations in our DFT code, where the defect's forms at the wall's places differed, from each other's (215 atoms): 1,832 s on 16 vCPUs (AMD EPYC).", "a search by the learned potential PET-MAD for forms of the defect with one anion moved far, and r²SCAN+rVV10 relaxations in our DFT code of any low ones, 6 runs (215 atoms): 202 to 787 s each on 16 vCPUs (AMD EPYC, Intel Xeon).", "r²SCAN+rVV10 elastic bands of one step of the wall, in our DFT code, with starts or steps proposed by the learned potential PET-MAD, 2 runs (215 atoms): 3,684 to 4,613 s each on 16 vCPUs (AMD EPYC).", "r²SCAN+rVV10 single points in our DFT code, with a search for lower electronic states, 2 runs (215 to 216 atoms): 1,195 to 2,464 s each on 16 vCPUs (AMD EPYC, Intel Xeon).", "r²SCAN relaxation of the unit cell in our DFT code, with starts or steps proposed by the learned potential PET-MAD, and its Berry phases (12 atoms): 61 s on 8 vCPUs (AMD EPYC).", "r²SCAN single points in our DFT code, with a search for lower electronic states, 2 runs (215 to 216 atoms): 1,281 to 2,193 s each on 16 vCPUs (AMD EPYC).", "PBEsol relaxation of the unit cell in our DFT code, with starts or steps proposed by the learned potential PET-MAD, and its Berry phases (12 atoms): 63 s on 8 vCPUs (AMD EPYC).", "PBEsol single points in our DFT code, with a search for lower electronic states, 2 runs (215 to 216 atoms): 302 to 668 s each on 16 vCPUs (AMD EPYC).", "LDA relaxation of the unit cell in our DFT code, with starts or steps proposed by the learned potential PET-MAD, and its Berry phases (12 atoms): 55 s on 8 vCPUs (AMD EPYC).", "LDA single points in our DFT code, with a search for lower electronic states, 2 runs (215 to 216 atoms): 310 to 571 s each on 16 vCPUs (AMD EPYC).", "HSE06 relaxation of the unit cell in our DFT code, with starts or steps proposed by the learned potential PET-MAD (12 atoms): 63 s on 8 vCPUs (AMD EPYC).", "HSE06 single points in our DFT code, with a search for lower electronic states, 2 runs (215 to 216 atoms): 168 to 223 s each on one H200."]}